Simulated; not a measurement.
{"formula": "TbBi2O4Br", "space_group": "P4/mmm", "property": "point defect", "of": {"defect": "Yb on Bi's site"}, "method": {"name": "r²SCAN supercell at one k-point, searched from several starting structures in PBEsol, corrected for its size, and set against HSE06's band edges", "program": "VASP 6.6.1, with our DFT code for the band edges and the permittivity, and pydefect 0.10.1 for the correction", "known_error": "Levels of a 4f shell weren't checked against measurement, but in r²SCAN Eu's lay 1.1 and 2.9 eV nearer the valence band, in two crystals, than an empirical model of spectra puts them; formation energies were 0.5 eV off for Schottky and Frenkel pairs, nearly all in halides, and a like calculation of neutral oxygen vacancies was 0.8 eV off."}, "notes": ["Charges from +3 to −1 were calculated, in a supercell of 64 atoms whose images lie 11.0 Å apart. There, at one mean-value k-point, away from Γ, VASP relaxed 15 defect structures with PBEsol, and then, with r²SCAN, the best at each charge that the defect held. A relaxation stops, often at its first step in the second functional, once it is predicted to gain under 4 meV more in the first or 8 meV in the second, and that gain is counted. One that runs out of steps may have up to 50 meV left. The size correction (after Kumagai and Oba) uses a static permittivity of 16 to 28 by axis.", "Only the nearest neighbours are listed, so longer bonds may be left out.", "The remaining notes are on the crystal's structure and ground state.", "Tb is calculated as trivalent, with its 4f electrons held in the core, so their moment and levels are left out. Its PAW file is pslibrary's, regenerated with an added f projector that was set by agreement with VASP.", "Tb's filled 4f level can really lie above the anions' bands, and narrow the gap greatly.", "The gap in r²SCAN is typically 20 to 30% too narrow, by our tests.", "With spin–orbit coupling a gap in r²SCAN is usually too narrow, so it needn't be nearer the real one than the gap without.", "The ground state's values with spin–orbit coupling are our DFT code's without it, plus the changes that VASP finds in r²SCAN, since our DFT code can't add it with our PAW files that hold 4f electrons in the core."], "caution": "Some of these results are doubtful; see the notes after them.", "structure": {"cell": {"a": 3.886, "c": 9.265}, "sites": [["Tb", "1a", 0, 0, 0], ["Bi", "2h", 0.5, 0.5, 0.2683], ["O", "4i", 0, 0.5, 0.1497], ["Br", "1b", 0, 0, 0.5]], "relaxed_in": "r²SCAN", "starting_structure": "a measured one from the Crystallography Open Database"}, "values": {"stable_charges": null, "transition_levels": null, "formation_energy_with_fermi_level_at_valence_band_top_eV": null, "formation_energy_with_fermi_level_in_mid_gap_eV": null}, "ground_state": {"method": "r²SCAN", "program": "our DFT code", "energy_above_hull_meV_per_atom": 0, "magnetic_order_without_4f_moments": "none"}, "notes_on_the_results": {"notes": ["The band edges are HSE06's, by our DFT code, 2.3 eV apart. Aligned by the mean electrostatic potential, HSE06's valence-band top lies 0.41 eV below r²SCAN's, and its conduction-band bottom 0.13 eV above r²SCAN's, whose gap is 1.74 eV with the supercell's settings. These values leave out spin–orbit coupling, which narrows the ground state's gap by 0.18 eV. The 4f electrons of Tb are held in the core, so any band edge, level or trapping that they would bring is left out. Unless it is said below, a deep level stays put while those edges move, so its depth changes by that edge's shift.", "The defect's levels aren't settled, since at a charge of +3, +2, +1 and −1 a run didn't finish or didn't settle.", "The study goes on without counting those runs of the defect, so none of the numbers below is settled. That leaves no calculated state at a charge of −1, though one there may be stable. It may lie far lower, so any formation energy below may be far too high, and any charge beyond those that were calculated is a guess. As the Fermi level rises through the gap, the defect's charge goes from +2 to 0. (+2/0) lies 0.04 eV above the valence-band top and 2.23 eV below the conduction-band bottom. It takes more than one electron at once (negative U), and there the charge +1 lies 1.13 eV higher.", "At a charge of 0, with one unpaired electron and 92% of the atoms' spin on one Yb, it has 4 O at 2.21 Å, where Bi had 4 O at 2.23 Å. At a charge of +2, with one unpaired electron and 88% of the atoms' spin on one Yb, it has 4 O at 2.16 to 2.18 Å and 1 Br at 3.01 Å, where Bi had 4 O at 2.23 Å, and lies 0.4 Å off the site, and two O have formed a bond of 1.50 Å.", "Formation energy, not settled: 0.45 eV with the Fermi level in mid-gap (0.37 eV at the valence-band top and 0.45 eV at the conduction-band bottom), under the conditions of growth that favour the defect most, with chemical potentials, counted from the elements at 0 K, of −5.73 eV for Yb and −0.90 eV for Bi, in equilibrium with solid Yb₂O₃ from the Materials Project and solid TbOBr (structure by analogy). The competing phases have Tb only as trivalent, so a real phase with another valence could raise the defect's least cost.", "At a charge of +3, +2, +1 and −1 at least one starting structure didn't settle, or rearranged the whole cell, and is left out. Where Yb has a partly filled d or f shell, its levels are less sure, since r²SCAN misplaces such a shell. A real Tb ion may take a hole itself, and turn tetravalent, so a state or level that has holes on other atoms may not be real. Spin–orbit coupling is left out, though it is strong in the f shell of Yb. That near the valence-band top, and at so high a charge, (+2/0) may not lie in the gap at all, given the error of the correction for the cell's size. (+2/0) lies inside r²SCAN's own valence band, and is in the gap only if it really stays put while that edge moves to HSE06's.", "The remaining notes are on the crystal's structure and ground state.", "The ground state's band edges weren't searched for again with spin–orbit coupling, so its gap with that may be too wide."]}, "run_times": {"this_property": ["Our DFT code, r²SCAN single point, 2 runs (8 atoms): 11 s (72 k-points) and 13 s (256 k-points) on 4 vCPUs (Intel Xeon).", "Our DFT code, HSE06 single point with band energies (8 atoms, 72 k-points, bands at 2 k-points): 33 s on 16 vCPUs (Intel Xeon).", "Our DFT code, r²SCAN single point with band energies (8 atoms, 128 k-points, bands at 4 k-points): 14 s on 4 vCPUs (Intel Xeon).", "Our DFT code, r²SCAN DFPT Γ-point phonons, permittivity and Born charges with their ground state (8 atoms, 100 k-points, 400-point k-mesh for the field's response in a reduced basis, 1,176-point k-mesh for the sum of the electric susceptibility): 80 s on 16 vCPUs (AMD EPYC).", "pydefect, finite-size charge corrections, 7 runs: 2 to 3 s each on 4 vCPUs, summing to 15 s.", "Its runs, timed or not, include those on the perfect crystal, and any on an element, but not those behind its hull of competing phases."]}}